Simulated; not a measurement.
{"material": "amorphous Ta₀.₉Si₀.₁O₂.₄₅ on 4H-SiC", "family": "amorphous insulators on GaN and silicon carbide", "design": {"channel": "4H-SiC", "host": "Ta", "guest": "Si", "share": 0.1, "nitrogen": 0}, "what": "one periodic stack of amorphous Ta₀.₉Si₀.₁O₂.₄₅ and 4H-SiC(0001), with two interfaces", "formula": "Ta24C120H24O78Si123", "method": "Quenched from the melt with the learned potential PET-MAD, and partly relaxed in r²SCAN with the channel's inner planes held. The barriers use this stack's line-up, HSE06 edges for the channel, and dielectric-dependent PBE0 edges for the vibrating glass. The channel is two mirrored halves, whose backs are capped with hydrogen and face each other across a gap.", "check_against_measurements": {"summary": "Barriers for holes were compared with 18 photoemission values from three groups, mostly of simple oxides on GaN. A change of insulator within one group's values was 0.63 eV off, against 1.03 eV for predicting no change, but among the metal oxides alone it was hardly better than predicting no change. Barriers for electrons failed the same check (1.6 eV off, no better than no change), and oxynitrides, the interface's own dipole and the other properties are unchecked.", "properties": {"barrier for holes": {"bar": "missed, with an error in a change of 0.63 eV, where 0.5 was allowed and predicting no change gives 1.03", "least_change_taken_as_resolved": "0.65 eV"}}, "failed": {"barrier for electrons": "an error in a change of 1.63 eV, against a bar of 0.50 and 1.60 for predicting no change"}}, "known_limit": "Against 12 measured cases on GaN and SiC, ten of this method's conduction edges were within about 0.8 eV, as often high as low. MgO's was about 3 eV too low, and that of an oxide of Al and Ti 1.5 eV too high. So a change in the barrier for electrons between insulators was no better than predicting none.", "caveats": ["By our own rule, a cell is partly crystallised if its cations' strongest Bragg peak is over half a perfect crystal's. Glassy ones have 0.15 to 0.4 of it, and some lie between.", "The hybrid's gaps of these glasses can miss those of real films by about 2 eV either way. Silica's is 9.9 eV against a measured 8.9 (Afanas'ev and Stesmans, 2000), and MgO's barriers on GaN are 2.3 eV for holes and 0.1 for electrons, against a measured 1.2 and 2.8 (Supardan and colleagues, 2019)."], "quench_ps": 13.8, "partly_crystallised": false, "strongest_bragg_peak_of_the_cations": 0.272, "barriers_ev": {"electrons": 0.215, "holes": 2.435}, "r2scan_gap_at_one_k_point_ev": 2.354, "largest_force_left_ev_angstrom": 0.402, "structure_from_learned_potential": {"lattice_angstrom": [[9.228, 5.328, 0.0], [-9.228, 5.328, 0.0], [0.0, 0.0, 45.386]], "sites_fractional": [["Si", 0.0017, 0.5072, 0.6008], ["Si", 0.1725, 0.8404, 0.6046], ["Si", 0.0016, 0.004, 0.6016], ["Si", 0.1667, 0.3331, 0.6017], ["Si", 0.3276, 0.6649, 0.6037], ["Si", 0.3317, 0.1685, 0.6035], ["Si", 0.4919, 0.5056, 0.6066], ["Si", 0.6704, 0.8465, 0.6054], ["Si", 0.5004, 0.0079, 0.604], ["Si", 0.6759, 0.3408, 0.6066], ["Si", 0.8315, 0.6701, 0.6044], ["Si", 0.839, 0.1748, 0.6021], ["C", 0.1686, 0.6738, 0.5892], ["C", 0.3351, 0.0053, 0.5891], ["C", 0.1682, 0.1688, 0.5882], ["C", 0.331, 0.5019, 0.5889], ["C", 0.4984, 0.8367, 0.5918], ["C", 0.5032, 0.3396, 0.5932], ["C", 0.6641, 0.6726, 0.5923], ["C", 0.8352, 0.0057, 0.5891], ["C", 0.6691, 0.172, 0.5903], ["C", 0.8326, 0.5056, 0.5893], ["C", 0.0008, 0.8346, 0.5907], ["C", 0.0031, 0.3391, 0.5884], ["Si", 0.1674, 0.6684, 0.5481], ["Si", 0.3336, 0.0008, 0.5482], ["Si", 0.1672, 0.167, 0.5475], ["Si", 0.3332, 0.5003, 0.5481], ["Si", 0.4997, 0.8337, 0.5492], ["Si", 0.5011, 0.3349, 0.5498], ["Si", 0.6656, 0.6676, 0.5495], ["Si", 0.8332, 0.0006, 0.548], ["Si", 0.6667, 0.1678, 0.5487], ["Si", 0.8324, 0.5008, 0.5482], ["Si", 0.0002, 0.8329, 0.5487], ["Si", 0.0006, 0.3341, 0.5476], ["C", 0.1667, 0.5, 0.5346], ["C", 0.3333, 0.8333, 0.5346], ["C", 0.1667, 1.0, 0.5346], ["C", 0.3333, 0.3333, 0.5346], ["C", 0.5, 0.6667, 0.5346], ["C", 0.5, 0.1667, 0.5346], ["C", 0.6667, 0.5, 0.5346], ["C", 0.8333, 0.8333, 0.5346], ["C", 0.6667, 1.0, 0.5346], ["C", 0.8333, 0.3333, 0.5346], ["C", 0.0, 0.6667, 0.5346], ["C", 0.0, 0.1667, 0.5346], ["Si", 0.1667, 0.5, 0.4929], ["Si", 0.3333, 0.8333, 0.4929], ["Si", 0.1667, 1.0, 0.4929], ["Si", 0.3333, 0.3333, 0.4929], ["Si", 0.5, 0.6667, 0.4929], ["Si", 0.5, 0.1667, 0.4929], ["Si", 0.6667, 0.5, 0.4929], ["Si", 0.8333, 0.8333, 0.4929], ["Si", 0.6667, 1.0, 0.4929], ["Si", 0.8333, 0.3333, 0.4929], ["Si", 0.0, 0.6667, 0.4929], ["Si", 0.0, 0.1667, 0.4929], ["C", 0.1667, 0.6667, 0.479], ["C", 0.3333, 0.0, 0.479], ["C", 0.1667, 0.1667, 0.479], ["C", 0.3333, 0.5, 0.479], ["C", 0.5, 0.8333, 0.479], ["C", 0.5, 0.3333, 0.479], ["C", 0.6667, 0.6667, 0.479], ["C", 0.8333, 0.0, 0.479], ["C", 0.6667, 0.1667, 0.479], ["C", 0.8333, 0.5, 0.479], ["C", 0.0, 0.8333, 0.479], ["C", 0.0, 0.3333, 0.479], ["Si", 0.1667, 0.6667, 0.4374], ["Si", 0.3333, 0.0, 0.4374], ["Si", 0.1667, 0.1667, 0.4374], ["Si", 0.3333, 0.5, 0.4374], ["Si", 0.5, 0.8333, 0.4374], ["Si", 0.5, 0.3333, 0.4374], ["Si", 0.6667, 0.6667, 0.4374], ["Si", 0.8333, 0.0, 0.4374], ["Si", 0.6667, 0.1667, 0.4374], ["Si", 0.8333, 0.5, 0.4374], ["Si", 0.0, 0.8333, 0.4374], ["Si", 0.0, 0.3333, 0.4374], ["C", 1.0, 0.5, 0.4236], ["C", 0.1667, 0.8333, 0.4236], ["C", 0.0, 0.0, 0.4236], ["C", 0.1667, 0.3333, 0.4236], ["C", 0.3333, 0.6667, 0.4236], ["C", 0.3333, 0.1667, 0.4236], ["C", 0.5, 0.5, 0.4236], ["C", 0.6667, 0.8333, 0.4236], ["C", 0.5, 1.0, 0.4236], ["C", 0.6667, 0.3333, 0.4236], ["C", 0.8333, 0.6667, 0.4236], ["C", 0.8333, 0.1667, 0.4236], ["Si", 1.0, 0.5, 0.3819], ["Si", 0.1667, 0.8333, 0.3819], ["Si", 0.0, 0.0, 0.3819], ["Si", 0.1667, 0.3333, 0.3819], ["Si", 0.3333, 0.6667, 0.3819], ["Si", 0.3333, 0.1667, 0.3819], ["Si", 0.5, 0.5, 0.3819], ["Si", 0.6667, 0.8333, 0.3819], ["Si", 0.5, 1.0, 0.3819], ["Si", 0.6667, 0.3333, 0.3819], ["Si", 0.8333, 0.6667, 0.3819], ["Si", 0.8333, 0.1667, 0.3819], ["C", 0.1667, 0.6667, 0.368], ["C", 0.3333, 0.0, 0.368], ["C", 0.1667, 0.1667, 0.368], ["C", 0.3333, 0.5, 0.368], ["C", 0.5, 0.8333, 0.368], ["C", 0.5, 0.3333, 0.368], ["C", 0.6667, 0.6667, 0.368], ["C", 0.8333, 0.0, 0.368], ["C", 0.6667, 0.1667, 0.368], ["C", 0.8333, 0.5, 0.368], ["C", 0.0, 0.8333, 0.368], ["C", 0.0, 0.3333, 0.368], ["H", 0.1667, 0.6667, 0.3444], ["H", 0.3333, 0.0, 0.3444], ["H", 0.1667, 0.1667, 0.3444], ["H", 0.3333, 0.5, 0.3444], ["H", 0.5, 0.8333, 0.3444], ["H", 0.5, 0.3333, 0.3444], ["H", 0.6667, 0.6667, 0.3444], ["H", 0.8333, 0.0, 0.3444], ["H", 0.6667, 0.1667, 0.3444], ["H", 0.8333, 0.5, 0.3444], ["H", 0.0, 0.8333, 0.3444], ["H", 0.0, 0.3333, 0.3444], ["Si", 0.0009, 0.503, 0.9991], ["Si", 0.1648, 0.8368, 0.9988], ["Si", 0.9948, 0.0008, 0.9986], ["Si", 0.1653, 0.3394, 0.9981], ["Si", 0.3359, 0.6709, 0.0019], ["Si", 0.3358, 0.168, 0.9997], ["Si", 0.5004, 0.495, 0.9984], ["Si", 0.6641, 0.8339, 0.0009], ["Si", 0.4999, 0.0014, 0.002], ["Si", 0.6702, 0.3391, 0.0021], ["Si", 0.8296, 0.6724, 0.9985], ["Si", 0.8283, 0.1672, 0.9998], ["C", 0.1668, 0.6703, 0.0133], ["C", 0.3309, 0.0002, 0.0135], ["C", 0.1662, 0.1697, 0.0111], ["C", 0.3345, 0.5009, 0.0129], ["C", 0.4999, 0.8351, 0.0151], ["C", 0.4995, 0.3324, 0.0148], ["C", 0.6623, 0.6653, 0.0136], ["C", 0.8314, 0.0019, 0.0141], ["C", 0.6656, 0.1694, 0.0149], ["C", 0.8372, 0.5075, 0.0132], ["C", 0.9993, 0.8364, 0.013], ["C", 0.9978, 0.3346, 0.013], ["Si", 0.1662, 0.6675, 0.0553], ["Si", 0.3325, 1.0, 0.0554], ["Si", 0.1664, 0.1674, 0.0544], ["Si", 0.3338, 0.4998, 0.055], ["Si", 0.5002, 0.8334, 0.0562], ["Si", 0.4997, 0.3332, 0.0558], ["Si", 0.6657, 0.666, 0.0551], ["Si", 0.8333, 0.0004, 0.0554], ["Si", 0.6667, 0.1672, 0.056], ["Si", 0.8346, 0.502, 0.0551], ["Si", 0.9997, 0.8337, 0.0549], ["Si", 0.9996, 0.3334, 0.0549], ["C", 0.1667, 0.5, 0.0692], ["C", 0.3333, 0.8333, 0.0692], ["C", 0.1667, 1.0, 0.0692], ["C", 0.3333, 0.3333, 0.0692], ["C", 0.5, 0.6667, 0.0692], ["C", 0.5, 0.1667, 0.0692], ["C", 0.6667, 0.5, 0.0692], ["C", 0.8333, 0.8333, 0.0692], ["C", 0.6667, 1.0, 0.0692], ["C", 0.8333, 0.3333, 0.0692], ["C", 0.0, 0.6667, 0.0692], ["C", 0.0, 0.1667, 0.0692], ["Si", 0.1667, 0.5, 0.111], ["Si", 0.3333, 0.8333, 0.111], ["Si", 0.1667, 1.0, 0.111], ["Si", 0.3333, 0.3333, 0.111], ["Si", 0.5, 0.6667, 0.111], ["Si", 0.5, 0.1667, 0.111], ["Si", 0.6667, 0.5, 0.111], ["Si", 0.8333, 0.8333, 0.111], ["Si", 0.6667, 1.0, 0.111], ["Si", 0.8333, 0.3333, 0.111], ["Si", 0.0, 0.6667, 0.111], ["Si", 0.0, 0.1667, 0.111], ["C", 0.1667, 0.6667, 0.1248], ["C", 0.3333, 0.0, 0.1248], ["C", 0.1667, 0.1667, 0.1248], ["C", 0.3333, 0.5, 0.1248], ["C", 0.5, 0.8333, 0.1248], ["C", 0.5, 0.3333, 0.1248], ["C", 0.6667, 0.6667, 0.1248], ["C", 0.8333, 0.0, 0.1248], ["C", 0.6667, 0.1667, 0.1248], ["C", 0.8333, 0.5, 0.1248], ["C", 0.0, 0.8333, 0.1248], ["C", 0.0, 0.3333, 0.1248], ["Si", 0.1667, 0.6667, 0.1664], ["Si", 0.3333, 0.0, 0.1664], ["Si", 0.1667, 0.1667, 0.1664], ["Si", 0.3333, 0.5, 0.1664], ["Si", 0.5, 0.8333, 0.1664], ["Si", 0.5, 0.3333, 0.1664], ["Si", 0.6667, 0.6667, 0.1664], ["Si", 0.8333, 0.0, 0.1664], ["Si", 0.6667, 0.1667, 0.1664], ["Si", 0.8333, 0.5, 0.1664], ["Si", 0.0, 0.8333, 0.1664], ["Si", 0.0, 0.3333, 0.1664], ["C", 1.0, 0.5, 0.1802], ["C", 0.1667, 0.8333, 0.1802], ["C", 0.0, 0.0, 0.1802], ["C", 0.1667, 0.3333, 0.1802], ["C", 0.3333, 0.6667, 0.1802], ["C", 0.3333, 0.1667, 0.1802], ["C", 0.5, 0.5, 0.1802], ["C", 0.6667, 0.8333, 0.1802], ["C", 0.5, 1.0, 0.1802], ["C", 0.6667, 0.3333, 0.1802], ["C", 0.8333, 0.6667, 0.1802], ["C", 0.8333, 0.1667, 0.1802], ["Si", 1.0, 0.5, 0.2219], ["Si", 0.1667, 0.8333, 0.2219], ["Si", 0.0, 0.0, 0.2219], ["Si", 0.1667, 0.3333, 0.2219], ["Si", 0.3333, 0.6667, 0.2219], ["Si", 0.3333, 0.1667, 0.2219], ["Si", 0.5, 0.5, 0.2219], ["Si", 0.6667, 0.8333, 0.2219], ["Si", 0.5, 1.0, 0.2219], ["Si", 0.6667, 0.3333, 0.2219], ["Si", 0.8333, 0.6667, 0.2219], ["Si", 0.8333, 0.1667, 0.2219], ["C", 0.1667, 0.6667, 0.2358], ["C", 0.3333, 0.0, 0.2358], ["C", 0.1667, 0.1667, 0.2358], ["C", 0.3333, 0.5, 0.2358], ["C", 0.5, 0.8333, 0.2358], ["C", 0.5, 0.3333, 0.2358], ["C", 0.6667, 0.6667, 0.2358], ["C", 0.8333, 0.0, 0.2358], ["C", 0.6667, 0.1667, 0.2358], ["C", 0.8333, 0.5, 0.2358], ["C", 0.0, 0.8333, 0.2358], ["C", 0.0, 0.3333, 0.2358], ["H", 0.1667, 0.6667, 0.2594], ["H", 0.3333, 0.0, 0.2594], ["H", 0.1667, 0.1667, 0.2594], ["H", 0.3333, 0.5, 0.2594], ["H", 0.5, 0.8333, 0.2594], ["H", 0.5, 0.3333, 0.2594], ["H", 0.6667, 0.6667, 0.2594], ["H", 0.8333, 0.0, 0.2594], ["H", 0.6667, 0.1667, 0.2594], ["H", 0.8333, 0.5, 0.2594], ["H", 0.0, 0.8333, 0.2594], ["H", 0.0, 0.3333, 0.2594], ["O", 0.6017, 0.1889, 0.9219], ["Ta", 0.891, 0.3723, 0.6668], ["O", 0.9602, 0.9288, 0.7503], ["O", 0.7853, 0.9926, 0.9195], ["O", 0.1707, 0.3166, 0.6377], ["O", 0.2915, 0.016, 0.9051], ["O", 0.4577, 0.6957, 0.8697], ["Ta", 0.7688, 0.6013, 0.6801], ["O", 0.6909, 0.8899, 0.6406], ["O", 0.3039, 0.7493, 0.7894], ["O", 0.8219, 0.6683, 0.6409], ["O", 0.3934, 0.9096, 0.862], ["O", 0.7982, 0.0599, 0.7515], ["O", 0.8108, 0.5444, 0.8592], ["Ta", 0.2866, 0.4919, 0.6672], ["O", 0.5492, 0.3056, 0.8016], ["O", 0.3695, 0.5328, 0.784], ["Ta", 0.1504, 0.7635, 0.7722], ["Ta", 0.6271, 0.416, 0.8399], ["O", 0.8716, 0.5094, 0.6913], ["O", 0.1674, 0.3708, 0.9623], ["O", 0.1039, 0.8475, 0.8656], ["Ta", 0.3413, 0.0577, 0.8624], ["O", 0.0092, 0.015, 0.6371], ["O", 0.1941, 0.7071, 0.7344], ["Si", 0.3454, 0.754, 0.7176], ["O", 0.8013, 0.1595, 0.9643], ["O", 0.4688, 0.8153, 0.7431], ["O", 0.659, 0.9647, 0.8646], ["O", 0.8179, 0.6941, 0.9634], ["O", 0.2004, 0.8577, 0.6401], ["O", 0.356, 0.1698, 0.963], ["O", 0.9717, 0.1049, 0.8034], ["O", 0.9436, 0.1201, 0.8589], ["O", 0.6071, 0.8484, 0.8097], ["Ta", 0.7881, 0.8728, 0.7364], ["O", 0.9665, 0.097, 0.6869], ["O", 0.4555, 0.1807, 0.6906], ["O", 0.6492, 0.6898, 0.9114], ["O", 0.5003, 0.888, 0.9124], ["Si", 0.4962, 0.859, 0.8775], ["O", 0.0467, 0.7337, 0.81], ["O", 0.6402, 0.4484, 0.74], ["O", 0.8252, 0.3416, 0.7715], ["Ta", 0.1138, 0.2092, 0.8358], ["Ta", 0.5184, 0.3036, 0.941], ["O", 0.7638, 0.1392, 0.8122], ["Ta", 0.8145, 0.8481, 0.9375], ["Ta", 0.7831, 0.9916, 0.8338], ["O", 0.3698, 0.8769, 0.6935], ["Ta", 0.4798, 0.7367, 0.7804], ["O", 0.4907, 0.384, 0.9064], ["O", 0.6827, 0.9048, 0.7017], ["O", 0.5042, 0.9939, 0.9663], ["O", 0.0917, 0.3378, 0.767], ["Ta", 0.4589, 0.3213, 0.7167], ["O", 0.3347, 0.674, 0.965], ["O", 0.082, 0.4151, 0.6789], ["Ta", 0.4842, 0.5584, 0.8927], ["O", 0.9708, 0.9882, 0.963], ["O", 0.8145, 0.7542, 0.704], ["O", 0.1655, 0.847, 0.9618], ["O", 0.1658, 0.392, 0.8349], ["O", 0.3504, 0.6227, 0.6996], ["O", 0.9973, 0.5052, 0.636], ["O", 0.6779, 0.3552, 0.9662], ["O", 0.2551, 0.2476, 0.7936], ["O", 0.308, 0.1485, 0.6395], ["O", 0.8522, 0.8447, 0.8362], ["O", 0.494, 0.0239, 0.64], ["Ta", 0.1932, 0.5407, 0.9406], ["O", 0.3048, 0.5056, 0.9117], ["O", 0.5207, 0.4949, 0.8529], ["O", 0.0229, 0.5118, 0.9629], ["O", 0.2432, 0.1684, 0.8574], ["O", 0.7499, 0.5556, 0.8072], ["Ta", 0.7704, 0.4833, 0.7703], ["O", 0.3, 0.6335, 0.6392], ["Ta", 0.7784, 0.0339, 0.6725], ["O", 0.7635, 0.192, 0.6875], ["O", 0.2277, 0.9586, 0.7679], ["O", 0.4563, 0.5118, 0.6415], ["O", 0.53, 0.2303, 0.859], ["O", 0.943, 0.6355, 0.7581], ["O", 0.8551, 0.1921, 0.638], ["Ta", 0.3648, 0.1515, 0.786], ["O", 0.2919, 0.3184, 0.6865], ["O", 0.4448, 0.1872, 0.7479], ["O", 0.9645, 0.8284, 0.9149], ["O", 0.6639, 0.8413, 0.9649], ["Ta", 0.1429, 0.1389, 0.6671], ["O", 0.3307, 0.3578, 0.7412], ["O", 0.5773, 0.4764, 0.6883], ["O", 0.1561, 0.6719, 0.9146], ["Si", 0.2571, 0.3746, 0.7708], ["O", 0.1768, 0.0063, 0.686], ["Ta", 0.1426, 0.8409, 0.9204], ["O", 0.647, 0.7329, 0.7613], ["Ta", 0.3461, 0.0013, 0.6681], ["O", 0.714, 0.3541, 0.6418], ["O", 0.3322, 0.0374, 0.8197], ["Ta", 0.8901, 0.2022, 0.7786], ["O", 0.5014, 0.4624, 0.963], ["Ta", 0.6452, 0.0466, 0.9362], ["Ta", 0.944, 0.7364, 0.8425]]}, "structure_after_r2scan": {"lattice_angstrom": [[9.228, 5.328, 0.0], [-9.228, 5.328, 0.0], [0.0, 0.0, 45.386]], "sites_fractional": [["Si", 0.9993, 0.5, 0.6022], ["Si", 0.1723, 0.8364, 0.6043], ["Si", 0.9984, 0.0023, 0.6033], ["Si", 0.1693, 0.3315, 0.6021], ["Si", 0.3287, 0.6619, 0.6042], ["Si", 0.3324, 0.1647, 0.6029], ["Si", 0.4968, 0.5036, 0.6056], ["Si", 0.6698, 0.8417, 0.6049], ["Si", 0.502, 0.0054, 0.6032], ["Si", 0.6708, 0.3414, 0.6061], ["Si", 0.8338, 0.6686, 0.6041], ["Si", 0.8392, 0.1722, 0.602], ["C", 0.1665, 0.6679, 0.5902], ["C", 0.3353, 0.0018, 0.5889], ["C", 0.1666, 0.165, 0.5891], ["C", 0.3333, 0.5002, 0.5893], ["C", 0.4983, 0.8336, 0.5916], ["C", 0.5005, 0.3363, 0.592], ["C", 0.6662, 0.6703, 0.5917], ["C", 0.8343, 0.0031, 0.5891], ["C", 0.6702, 0.1727, 0.5909], ["C", 0.8339, 0.5032, 0.5896], ["C", 0.0022, 0.8356, 0.5914], ["C", 0.0047, 0.3363, 0.5888], ["Si", 0.1668, 0.667, 0.5484], ["Si", 0.3334, 1.0, 0.548], ["Si", 0.1664, 0.166, 0.5479], ["Si", 0.3336, 0.5, 0.5481], ["Si", 0.4994, 0.8329, 0.549], ["Si", 0.5004, 0.3341, 0.5492], ["Si", 0.666, 0.6671, 0.5491], ["Si", 0.8334, 0.0003, 0.548], ["Si", 0.6672, 0.1683, 0.5487], ["Si", 0.8329, 0.5003, 0.5484], ["Si", 0.0005, 0.8336, 0.5489], ["Si", 0.0011, 0.3338, 0.5477], ["C", 0.1667, 0.5, 0.5346], ["C", 0.3333, 0.8333, 0.5346], ["C", 0.1667, 1.0, 0.5346], ["C", 0.3333, 0.3333, 0.5346], ["C", 0.5, 0.6667, 0.5346], ["C", 0.5, 0.1667, 0.5346], ["C", 0.6667, 0.5, 0.5346], ["C", 0.8333, 0.8333, 0.5346], ["C", 0.6667, 1.0, 0.5346], ["C", 0.8333, 0.3333, 0.5346], ["C", 0.0, 0.6667, 0.5346], ["C", 0.0, 0.1667, 0.5346], ["Si", 0.1667, 0.5, 0.4929], ["Si", 0.3333, 0.8333, 0.4929], ["Si", 0.1667, 1.0, 0.4929], ["Si", 0.3333, 0.3333, 0.4929], ["Si", 0.5, 0.6667, 0.4929], ["Si", 0.5, 0.1667, 0.4929], ["Si", 0.6667, 0.5, 0.4929], ["Si", 0.8333, 0.8333, 0.4929], ["Si", 0.6667, 1.0, 0.4929], ["Si", 0.8333, 0.3333, 0.4929], ["Si", 0.0, 0.6667, 0.4929], ["Si", 0.0, 0.1667, 0.4929], ["C", 0.1667, 0.6667, 0.479], ["C", 0.3333, 0.0, 0.479], ["C", 0.1667, 0.1667, 0.479], ["C", 0.3333, 0.5, 0.479], ["C", 0.5, 0.8333, 0.479], ["C", 0.5, 0.3333, 0.479], ["C", 0.6667, 0.6667, 0.479], ["C", 0.8333, 0.0, 0.479], ["C", 0.6667, 0.1667, 0.479], ["C", 0.8333, 0.5, 0.479], ["C", 0.0, 0.8333, 0.479], ["C", 0.0, 0.3333, 0.479], ["Si", 0.1667, 0.6667, 0.4374], ["Si", 0.3333, 0.0, 0.4374], ["Si", 0.1667, 0.1667, 0.4374], ["Si", 0.3333, 0.5, 0.4374], ["Si", 0.5, 0.8333, 0.4374], ["Si", 0.5, 0.3333, 0.4374], ["Si", 0.6667, 0.6667, 0.4374], ["Si", 0.8333, 0.0, 0.4374], ["Si", 0.6667, 0.1667, 0.4374], ["Si", 0.8333, 0.5, 0.4374], ["Si", 0.0, 0.8333, 0.4374], ["Si", 0.0, 0.3333, 0.4374], ["C", 1.0, 0.5, 0.4236], ["C", 0.1667, 0.8333, 0.4236], ["C", 0.0, 0.0, 0.4236], ["C", 0.1667, 0.3333, 0.4236], ["C", 0.3333, 0.6667, 0.4236], ["C", 0.3333, 0.1667, 0.4236], ["C", 0.5, 0.5, 0.4236], ["C", 0.6667, 0.8333, 0.4236], ["C", 0.5, 1.0, 0.4236], ["C", 0.6667, 0.3333, 0.4236], ["C", 0.8333, 0.6667, 0.4236], ["C", 0.8333, 0.1667, 0.4236], ["Si", 1.0, 0.5, 0.3819], ["Si", 0.1667, 0.8333, 0.3819], ["Si", 0.0, 0.0, 0.3819], ["Si", 0.1667, 0.3333, 0.3819], ["Si", 0.3333, 0.6667, 0.3819], ["Si", 0.3333, 0.1667, 0.3819], ["Si", 0.5, 0.5, 0.3819], ["Si", 0.6667, 0.8333, 0.3819], ["Si", 0.5, 1.0, 0.3819], ["Si", 0.6667, 0.3333, 0.3819], ["Si", 0.8333, 0.6667, 0.3819], ["Si", 0.8333, 0.1667, 0.3819], ["C", 0.1667, 0.6667, 0.368], ["C", 0.3333, 0.0, 0.368], ["C", 0.1667, 0.1667, 0.368], ["C", 0.3333, 0.5, 0.368], ["C", 0.5, 0.8333, 0.368], ["C", 0.5, 0.3333, 0.368], ["C", 0.6667, 0.6667, 0.368], ["C", 0.8333, 0.0, 0.368], ["C", 0.6667, 0.1667, 0.368], ["C", 0.8333, 0.5, 0.368], ["C", 0.0, 0.8333, 0.368], ["C", 0.0, 0.3333, 0.368], ["H", 0.1667, 0.6667, 0.3444], ["H", 0.3333, 0.0, 0.3444], ["H", 0.1667, 0.1667, 0.3444], ["H", 0.3333, 0.5, 0.3444], ["H", 0.5, 0.8333, 0.3444], ["H", 0.5, 0.3333, 0.3444], ["H", 0.6667, 0.6667, 0.3444], ["H", 0.8333, 0.0, 0.3444], ["H", 0.6667, 0.1667, 0.3444], ["H", 0.8333, 0.5, 0.3444], ["H", 0.0, 0.8333, 0.3444], ["H", 0.0, 0.3333, 0.3444], ["Si", 0.0012, 0.4982, 0.9994], ["Si", 0.1636, 0.8314, 0.9977], ["Si", 0.994, 0.9967, 0.9992], ["Si", 0.1641, 0.3332, 0.9991], ["Si", 0.3344, 0.6656, 0.002], ["Si", 0.3349, 0.163, 0.0001], ["Si", 0.4996, 0.4903, 0.9985], ["Si", 0.6633, 0.8308, 0.0008], ["Si", 0.4979, 0.9957, 0.0019], ["Si", 0.6701, 0.3348, 0.0023], ["Si", 0.829, 0.6683, 0.9989], ["Si", 0.8272, 0.1628, 1.0], ["C", 0.1664, 0.6669, 0.0132], ["C", 0.3295, 0.9952, 0.0133], ["C", 0.1658, 0.1651, 0.0115], ["C", 0.3339, 0.4967, 0.0132], ["C", 0.4987, 0.8306, 0.0151], ["C", 0.4993, 0.3286, 0.0149], ["C", 0.6614, 0.6621, 0.0135], ["C", 0.8307, 0.9984, 0.0143], ["C", 0.6642, 0.165, 0.0148], ["C", 0.8369, 0.5038, 0.0132], ["C", 0.9992, 0.8325, 0.0128], ["C", 0.9965, 0.3297, 0.0133], ["Si", 0.1662, 0.6671, 0.0551], ["Si", 0.3321, 0.9988, 0.0553], ["Si", 0.1664, 0.1664, 0.0546], ["Si", 0.3339, 0.4992, 0.0551], ["Si", 0.4999, 0.8325, 0.0561], ["Si", 0.4996, 0.3325, 0.0558], ["Si", 0.6653, 0.6654, 0.0551], ["Si", 0.833, 0.9998, 0.0554], ["Si", 0.6662, 0.1663, 0.0559], ["Si", 0.8347, 0.5015, 0.0552], ["Si", 0.9999, 0.833, 0.0548], ["Si", 0.9991, 0.3324, 0.0551], ["C", 0.1667, 0.5, 0.0692], ["C", 0.3333, 0.8333, 0.0692], ["C", 0.1667, 1.0, 0.0692], ["C", 0.3333, 0.3333, 0.0692], ["C", 0.5, 0.6667, 0.0692], ["C", 0.5, 0.1667, 0.0692], ["C", 0.6667, 0.5, 0.0692], ["C", 0.8333, 0.8333, 0.0692], ["C", 0.6667, 1.0, 0.0692], ["C", 0.8333, 0.3333, 0.0692], ["C", 0.0, 0.6667, 0.0692], ["C", 0.0, 0.1667, 0.0692], ["Si", 0.1667, 0.5, 0.111], ["Si", 0.3333, 0.8333, 0.111], ["Si", 0.1667, 1.0, 0.111], ["Si", 0.3333, 0.3333, 0.111], ["Si", 0.5, 0.6667, 0.111], ["Si", 0.5, 0.1667, 0.111], ["Si", 0.6667, 0.5, 0.111], ["Si", 0.8333, 0.8333, 0.111], ["Si", 0.6667, 1.0, 0.111], ["Si", 0.8333, 0.3333, 0.111], ["Si", 0.0, 0.6667, 0.111], ["Si", 0.0, 0.1667, 0.111], ["C", 0.1667, 0.6667, 0.1248], ["C", 0.3333, 0.0, 0.1248], ["C", 0.1667, 0.1667, 0.1248], ["C", 0.3333, 0.5, 0.1248], ["C", 0.5, 0.8333, 0.1248], ["C", 0.5, 0.3333, 0.1248], ["C", 0.6667, 0.6667, 0.1248], ["C", 0.8333, 0.0, 0.1248], ["C", 0.6667, 0.1667, 0.1248], ["C", 0.8333, 0.5, 0.1248], ["C", 0.0, 0.8333, 0.1248], ["C", 0.0, 0.3333, 0.1248], ["Si", 0.1667, 0.6667, 0.1664], ["Si", 0.3333, 0.0, 0.1664], ["Si", 0.1667, 0.1667, 0.1664], ["Si", 0.3333, 0.5, 0.1664], ["Si", 0.5, 0.8333, 0.1664], ["Si", 0.5, 0.3333, 0.1664], ["Si", 0.6667, 0.6667, 0.1664], ["Si", 0.8333, 0.0, 0.1664], ["Si", 0.6667, 0.1667, 0.1664], ["Si", 0.8333, 0.5, 0.1664], ["Si", 0.0, 0.8333, 0.1664], ["Si", 0.0, 0.3333, 0.1664], ["C", 1.0, 0.5, 0.1802], ["C", 0.1667, 0.8333, 0.1802], ["C", 0.0, 0.0, 0.1802], ["C", 0.1667, 0.3333, 0.1802], ["C", 0.3333, 0.6667, 0.1802], ["C", 0.3333, 0.1667, 0.1802], ["C", 0.5, 0.5, 0.1802], ["C", 0.6667, 0.8333, 0.1802], ["C", 0.5, 1.0, 0.1802], ["C", 0.6667, 0.3333, 0.1802], ["C", 0.8333, 0.6667, 0.1802], ["C", 0.8333, 0.1667, 0.1802], ["Si", 1.0, 0.5, 0.2219], ["Si", 0.1667, 0.8333, 0.2219], ["Si", 0.0, 0.0, 0.2219], ["Si", 0.1667, 0.3333, 0.2219], ["Si", 0.3333, 0.6667, 0.2219], ["Si", 0.3333, 0.1667, 0.2219], ["Si", 0.5, 0.5, 0.2219], ["Si", 0.6667, 0.8333, 0.2219], ["Si", 0.5, 1.0, 0.2219], ["Si", 0.6667, 0.3333, 0.2219], ["Si", 0.8333, 0.6667, 0.2219], ["Si", 0.8333, 0.1667, 0.2219], ["C", 0.1667, 0.6667, 0.2358], ["C", 0.3333, 0.0, 0.2358], ["C", 0.1667, 0.1667, 0.2358], ["C", 0.3333, 0.5, 0.2358], ["C", 0.5, 0.8333, 0.2358], ["C", 0.5, 0.3333, 0.2358], ["C", 0.6667, 0.6667, 0.2358], ["C", 0.8333, 0.0, 0.2358], ["C", 0.6667, 0.1667, 0.2358], ["C", 0.8333, 0.5, 0.2358], ["C", 0.0, 0.8333, 0.2358], ["C", 0.0, 0.3333, 0.2358], ["H", 0.1667, 0.6667, 0.2594], ["H", 0.3333, 0.0, 0.2594], ["H", 0.1667, 0.1667, 0.2594], ["H", 0.3333, 0.5, 0.2594], ["H", 0.5, 0.8333, 0.2594], ["H", 0.5, 0.3333, 0.2594], ["H", 0.6667, 0.6667, 0.2594], ["H", 0.8333, 0.0, 0.2594], ["H", 0.6667, 0.1667, 0.2594], ["H", 0.8333, 0.5, 0.2594], ["H", 0.0, 0.8333, 0.2594], ["H", 0.0, 0.3333, 0.2594], ["O", 0.5993, 0.1726, 0.9231], ["Ta", 0.9209, 0.3461, 0.6697], ["O", 0.9556, 0.8025, 0.7525], ["O", 0.7884, 0.985, 0.9191], ["O", 0.1831, 0.3184, 0.6385], ["O", 0.2993, 0.9911, 0.9033], ["O", 0.4465, 0.6634, 0.8691], ["Ta", 0.7532, 0.5354, 0.6731], ["O", 0.6883, 0.8767, 0.6403], ["O", 0.295, 0.713, 0.7847], ["O", 0.8301, 0.6652, 0.6403], ["O", 0.3897, 0.8775, 0.8605], ["O", 0.8322, 0.9857, 0.7508], ["O", 0.8129, 0.5135, 0.8639], ["Ta", 0.3136, 0.4905, 0.6672], ["O", 0.5812, 0.2985, 0.8011], ["O", 0.365, 0.4944, 0.7792], ["Ta", 0.1436, 0.7409, 0.7702], ["Ta", 0.6434, 0.3972, 0.8415], ["O", 0.8581, 0.457, 0.6912], ["O", 0.166, 0.3563, 0.9631], ["O", 0.081, 0.7799, 0.8715], ["Ta", 0.374, 0.0466, 0.8627], ["O", 0.9933, 0.0162, 0.6399], ["O", 0.2017, 0.7094, 0.731], ["Si", 0.355, 0.7475, 0.7165], ["O", 0.7992, 0.1512, 0.9644], ["O", 0.4802, 0.8061, 0.7419], ["O", 0.6532, 0.9228, 0.862], ["O", 0.8158, 0.6879, 0.9637], ["O", 0.2015, 0.8487, 0.6401], ["O", 0.3556, 0.161, 0.9634], ["O", 0.9843, 0.0527, 0.8032], ["O", 0.9405, 0.0675, 0.8583], ["O", 0.6037, 0.7967, 0.8066], ["Ta", 0.8019, 0.7927, 0.7342], ["O", 0.0022, 0.1078, 0.6904], ["O", 0.4735, 0.1587, 0.6918], ["O", 0.6503, 0.6769, 0.9116], ["O", 0.5041, 0.8719, 0.9111], ["Si", 0.4925, 0.8281, 0.8769], ["O", 0.0739, 0.7392, 0.8104], ["O", 0.67, 0.4242, 0.7425], ["O", 0.82, 0.2649, 0.7683], ["Ta", 0.116, 0.1624, 0.8364], ["Ta", 0.5188, 0.2932, 0.9419], ["O", 0.7716, 0.0817, 0.8092], ["Ta", 0.8195, 0.8424, 0.9378], ["Ta", 0.7823, 0.9401, 0.8333], ["O", 0.3851, 0.8653, 0.6911], ["Ta", 0.4776, 0.701, 0.7764], ["O", 0.492, 0.3642, 0.9059], ["O", 0.7408, 0.8752, 0.6995], ["O", 0.5002, 0.9814, 0.9663], ["O", 0.0997, 0.2781, 0.7653], ["Ta", 0.4927, 0.2898, 0.7206], ["O", 0.3328, 0.6619, 0.965], ["O", 0.1056, 0.41, 0.6826], ["Ta", 0.4885, 0.54, 0.8933], ["O", 0.9686, 0.9834, 0.9636], ["O", 0.8173, 0.6855, 0.7008], ["O", 0.1623, 0.8351, 0.9606], ["O", 0.1589, 0.3424, 0.837], ["O", 0.3658, 0.6156, 0.7002], ["O", 0.9882, 0.4813, 0.6378], ["O", 0.6804, 0.3491, 0.9663], ["O", 0.2719, 0.2206, 0.799], ["O", 0.3128, 0.141, 0.6392], ["O", 0.8449, 0.7927, 0.8371], ["O", 0.4978, 0.0211, 0.6391], ["Ta", 0.1933, 0.5244, 0.9412], ["O", 0.3156, 0.4921, 0.9139], ["O", 0.534, 0.4766, 0.8528], ["O", 0.026, 0.503, 0.9635], ["O", 0.2448, 0.1202, 0.8579], ["O", 0.8005, 0.5185, 0.8112], ["Ta", 0.7755, 0.412, 0.7739], ["O", 0.3082, 0.6267, 0.64], ["Ta", 0.8153, 0.0108, 0.6708], ["O", 0.7871, 0.1586, 0.6881], ["O", 0.2406, 0.95, 0.7681], ["O", 0.4765, 0.5096, 0.6419], ["O", 0.559, 0.2129, 0.8612], ["O", 0.9618, 0.5564, 0.7647], ["O", 0.8623, 0.1857, 0.6381], ["Ta", 0.3837, 0.1273, 0.7837], ["O", 0.3014, 0.3159, 0.688], ["O", 0.5041, 0.1577, 0.7505], ["O", 0.9704, 0.8312, 0.9159], ["O", 0.6635, 0.8398, 0.9646], ["Ta", 0.1645, 0.1428, 0.6683], ["O", 0.3422, 0.2733, 0.7477], ["O", 0.5736, 0.4442, 0.6926], ["O", 0.1552, 0.6505, 0.9151], ["Si", 0.2644, 0.3254, 0.7728], ["O", 0.193, 0.0041, 0.6868], ["Ta", 0.1399, 0.8198, 0.918], ["O", 0.6324, 0.6785, 0.7561], ["Ta", 0.3503, 0.9858, 0.667], ["O", 0.6873, 0.3683, 0.642], ["O", 0.3765, 0.0379, 0.8192], ["Ta", 0.9002, 0.1375, 0.7757], ["O", 0.5003, 0.4524, 0.9632], ["Ta", 0.6443, 0.0303, 0.9369], ["Ta", 0.9466, 0.6931, 0.8423]]}, "definitions": "The barrier for holes is the channel's valence edge less the insulator's, and that for electrons is the insulator's conduction edge less the channel's. By our own rule, the glass's valence edge passes over one filled level for every 20 anions, which in oxides usually puts it 0.2 to 0.7 eV under the highest, and with nitrogen can put it further. Its conduction edge passes over up to as many empty levels that are spread over fewer than ten atoms.", "run_times": ["r²SCAN and HSE06 on the channel's crystal (8 atoms): 8 s on 16 vCPUs (Intel Xeon).", "melt, quench and vibrations of the glass with PET-MAD, 6 runs (100 atoms): 1,555 to 1,980 s each on 4 vCPUs (AMD EPYC).", "r²SCAN relaxation of the glass in the DFT code, 6 runs (100 atoms): 198 to 371 s each on 16 vCPUs (AMD EPYC, Intel Xeon).", "levels of the glass in the DFT code, once with HSE06 and twice with dielectric-dependent PBE0, 6 runs (100 atoms): 230 to 503 s each on 16 vCPUs (AMD EPYC, Intel Xeon).", "melt and quench of the insulator on the channel with PET-MAD, 10 runs (273 atoms): 655 to 1,589 s each on 16 vCPUs (AMD EPYC, Intel Xeon).", "r²SCAN relaxation of the stack in the DFT code, 10 runs (369 atoms): 170 to 363 s each on 16 vCPUs (AMD EPYC, Intel Xeon)."]}